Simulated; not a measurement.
{"formula": "BiCdO2Cl", "space_group": "P2_1/m", "property": "the gap in a hybrid whose exact exchange follows the crystal's screening at every distance", "method": {"name": "a range-separated dielectric-dependent hybrid, starting from the crystal as relaxed in r²SCAN+rVV10", "program": "dft", "run_in": "DD-RSH-CAM with spin–orbit coupling", "in_general": "DD-RSH-CAM (Chen et al., 2018, Phys. Rev. Materials 2, 073803) has full exact exchange at short range, and at long range a share 1/ε∞, by r²SCAN. Elements beyond Ni bring spin–orbit coupling, except beside some lanthanides. Zero-point motion is omitted. On 37 semiconductors without O or Cu, at measured cells, its mean error was 0.16 eV, and plain HSE06's 0.22. Many oxides' gaps are 0.5 to 1 eV too wide. The DFT code gives the permittivity, the screening and the levels. Our own scripts fit the range, and find the band edges, taking levels between the k-mesh's points from a like hybrid of shorter range."}, "values": {"band_gap_by_DD-RSH-CAM_in_eV": 4.92, "excess_of_the_least_direct_gap_over_the_band_gap_by_DD-RSH-CAM_in_eV": 0.13, "electronic_permittivity_by_r²SCAN": 4.46, "inverse_range_of_the_screening_in_Å⁻¹": 1.31}, "structure": {"cell": {"a": 6.035, "b": 4.132, "c": 7.586, "beta": 101.66}, "sites": [["Bi", "2e", 0.193, 0.25, 0.406], ["Cd", "2e", 0.1616, 0.25, 0.9083], ["O", "2e", 0.956, 0.25, 0.5921], ["O", "2e", 0.9876, 0.25, 0.1467], ["Cl", "2e", 0.5448, 0.25, 0.8171]], "relaxed_in": "r²SCAN+rVV10", "starting_structure": "a measured one from the Crystallography Open Database"}, "notes_on_the_results": {"notes": ["The DFT code calculated the crystal as relaxed in r²SCAN+rVV10, with no atom moved, and made its orbitals self-consistent in the dielectric-dependent hybrid DD-RSH-CAM. Here its share of exact exchange falls from 100% at short range to 22.4% at long range, and the rest is PBE's. The share is half way down when two electrons are 0.36 Å apart.", "The share at long range is the inverse of the electronic permittivity, which by perturbation theory in r²SCAN is 4.46, the mean of the principal values 4.14, 4.61 and 4.63.", "The inverse range, μ = 1.31 Å⁻¹, is fitted to the screening, as calculated at 780 wavevectors in the random-phase approximation on r²SCAN's bands.", "Band gap in DD-RSH-CAM, with spin–orbit coupling: 4.92 eV, indirect, from a point near k = (0.19, 0, 0.23) to the zone-boundary point k = (0, 0, 0.5). At their nearest, the two edges' k-points lie 0.28 Å⁻¹ apart. The least direct gap is 5.04 eV, at the zone-boundary point k = (0, 0, 0.5). Without the coupling the band gap is 5.02 eV. Here k is in the reciprocal axes of the conventional cell."]}, "run_times": {"this_calculation": ["r²SCAN DFPT permittivity and Born charges with their ground state (10 atoms, 48 k-points, 48-point k-mesh for the density and further k-points of its own for the field's response): 30 s on 16 vCPUs (Intel Xeon).", "RPA@r²SCAN dielectric matrix at one q-point with its ground state (10 atoms, 4 k-points, 773 empty bands, 150 eV screening cutoff): 18 s on 16 vCPUs (Intel Xeon).", "DD-RSH-CAM single point (10 atoms, 45 k-points): 60 s on 16 vCPUs (Intel Xeon).", "DD-RSH-CAM's screened stand-in single point with band energies (10 atoms, 45 k-points, bands at 11 k-points): 2.2 min on 16 vCPUs (Intel Xeon).", "r²SCAN+SOC single point with band energies (10 atoms, 36 k-points, with a search for the band edges over many further k-points): 16 s on 16 vCPUs (Intel Xeon).", "DD-RSH-CAM+SOC single point (10 atoms, 45 k-points): 4.3 min on 16 vCPUs (Intel Xeon).", "DD-RSH-CAM's screened stand-in+SOC single point with band energies (10 atoms, 45 k-points, bands at 2 k-points): 3.3 min on 16 vCPUs (AMD EPYC).", "Together these used 3.2 vCPU-hours."]}}